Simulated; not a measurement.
{"step": "SiIOCH3* → CH3O* + SiI*", "face": "NbSi₂(10-12)", "about": "Part of a network of reactions for the thermal atomic layer deposition of NbSi2 on itself. The slab was cut from the crystal at rev-vdW-DF2's lattice (a = 4.810, c = 6.607 Å), and is 7.6 Å thick, with its lowest 52% of atoms held and Si outermost. In rev-vdW-DF2 it had the lowest surface energy, by only 1 to 3%, of 24 endings of 6 low-index faces that aren't polar, each in its smallest cell, at chemical potentials midway between those of the film's equilibria with its two neighbouring solids. In rev-vdW-DF2's tests of this slab with Cl, CO and an adatom, a finer k-mesh than the energies' moved an energy of adsorption by up to 0.006 eV (0.5%), a wider cell (where the site was the same) by 0.01 eV (1.0%), and more held layers by 0.03 eV (2.5%), where the percentages are of those energies' mean size.", "method": "Plane-wave PAW DFT in our DFT code. rev-vdW-DF2 made the structures and vibrations, from starts that learned potentials proposed, and r²SCAN+rVV10, optB88-vdW and RPBE are single points on those structures. optB88-vdW is close kin to rev-vdW-DF2, so their agreement shows little, and RPBE has no dispersion, so it binds large fragments too weakly. A star marks what is adsorbed. Each fragment is alone in its cell on a clean face, where a film that grows is crowded and rough. Energies are electronic, with no zero-point energy unless they say so. The slab is Nb27Si60, with its lowest 45 atoms held, in a cell of 1.53 nm² by 25 Å, with a dipole correction. Its k-mesh is 2×2 shifted for structures and 3×3 shifted for energies, which are extrapolated from a Gaussian smearing of 0.2 eV. Each energy had a search for lower electronic states. rev-vdW-DF2's also tested for a magnet, and the other methods have spin only where it found one. Wavenumbers are with the slab held still, so by the reduced mass the stretch of a bond to one of its atoms is too low, by up to about half where that atom is much the lighter. Reactants and products are each at their lowest found, and apart, from runs that aren't among those timed here. Atoms count as bonded within 1.22 times the sum of their covalent radii plus 0.1 Å, and hollows of different stacking aren't told apart.", "search": "The learned potential PET-MAD began 18 scans and 40 guesses with the bonds half made, and refined the lowest, which it also tried at 24 other places. Another learned potential climbed from 32 copies of the lowest tops. DFT tried 4 of the lowest paths, and a lower one may exist. Moves between sites and conformers are taken to be faster than the step. One calculator jumped between all these structures, which is the likely cause of any warning on its trajectory's energy.", "known_errors": ["Against 15 barriers of small molecules on Ru, Rh, Ir and NiAl, derived from measurements (three are those of functionals that match molecular beams, one of them RPBE), the mean absolute error was 0.41 eV (46% of the mean size) in rev-vdW-DF2, 0.50 (55%) in r²SCAN+rVV10, 0.35 (39%) in optB88-vdW and 0.16 (18%) in RPBE. On average rev-vdW-DF2 put the 7 from the gas 0.56 eV (77%) too low, the 5 splittings on the surface 0.29 eV (31%) too low and the 3 recombinations 0.28 eV (22%) too high. In rev-vdW-DF2, 29 differences between them of over 0.2 eV (0.87 on average) were 58% off, and 86% had the right sign. So rev-vdW-DF2 missed our pass mark (0.2 eV and 25%, with differences under 50% off and 85% right in sign). RPBE met it. Trends between faces are barely tested. No measured case had a halogen, a precursor or a large ligand, or was on Mo or a silicide.", "A random 162 steps were searched again on PET-MAD alone, about three times as hard and from another seed. In rev-vdW-DF2 its top was over 0.1 eV lower (about 14% of a typical barrier) in 24, and that much higher in 11. Only 10 of the lower ones were converged saddles that lead to the products, and those were at most 0.5 eV lower.", "As a test of the program alone, VASP made r²SCAN+rVV10 single points on the same structures for 1099 steps of smaller fragments without spin. Its barriers differed from our DFT code's by a mean 0.004 eV (0.6% of their mean size), and by at most 0.03."], "outcome": "The top is a saddle that was converged on DFT's forces, with a negative curvature along its mode. DFT relaxations from its two sides gave the structures before and after it. Those could stop at 0.05 eV/Å, so either may be a shelf and no true minimum.", "top_above_the_reactants_eV": {"rev-vdW-DF2": 0.04, "r²SCAN+rVV10": 0.06, "optB88-vdW": 0.12, "RPBE": 0.02, "range": "0.10 eV, of values near zero (0.08 eV without RPBE)"}, "reaction_energy_eV": {"rev-vdW-DF2": -0.71, "r²SCAN+rVV10": -0.83, "optB88-vdW": -0.64, "RPBE": -0.84, "range": "0.20 eV, 26% of their mean size (0.19 eV without RPBE)", "signs": "agree"}, "rates": {"about": "By transition-state theory, at kT/h over the highest in free energy of the top and the two sides, with no tunnelling, diffusion or count of equivalent paths. Where two fragments meet, a constant is per site, and is to be multiplied by both coverages. The adsorbate's atoms vibrate harmonically on a rigid slab, with imaginary modes and those under 50 cm⁻¹ raised to that, which understates the entropy of what is loosely bound.", "°C": [200, 300, 400], "forward": {"rev-vdW-DF2_zero_point_change_to_the_top_eV": -0.03, "rev-vdW-DF2_prefactor_over_the_top_at_300_°C_per_s": "4.3e+12", "log10_rate_constant_per_s": {"rev-vdW-DF2": [12.5, 12.5, 12.6], "r²SCAN+rVV10": [12.3, 12.4, 12.5], "optB88-vdW": [11.6, 11.8, 11.9], "RPBE": [12.6, 12.7, 12.7], "range": [1.0, 0.9, 0.8], "range_without_RPBE": [0.9, 0.7, 0.7]}}, "backward": {"rev-vdW-DF2_zero_point_change_to_the_top_eV": -0.03, "rev-vdW-DF2_prefactor_over_the_top_at_300_°C_per_s": "2.5e+12", "log10_rate_constant_per_s": {"rev-vdW-DF2": [4.7, 6.0, 7.0], "r²SCAN+rVV10": [3.2, 4.8, 6.0], "optB88-vdW": [4.6, 5.9, 6.9], "RPBE": [3.5, 5.1, 6.2], "range": [1.5, 1.2, 1.0], "range_without_RPBE": [1.5, 1.2, 1.0]}}}, "in_rev-vdW-DF2": {"apart": {"SiIOCH3*": "O to 1 Nb; Si to 2 Nb and 2 Si", "CH3O*": "O to 1 Nb and 1 Si", "SiI*": "Si to 2 Nb and 2 Si"}, "along_the_path": {"before": {"eV_against_the_top_on_the_structures_mesh": -0.05, "parting_O5–Si6_Å": 1.75, "bonded": "O to 1 Nb; Si to 2 Nb and 2 Si"}, "top": {"eV_against_the_top_on_the_structures_mesh": 0.0, "parting_O5–Si6_Å": 2.05, "bonded": "O to 1 Nb and 1 Si; Si to 2 Nb and 2 Si"}, "after": {"eV_against_the_top_on_the_structures_mesh": -0.1, "parting_O5–Si6_Å": 2.71, "bonded": "O to 1 Nb and 1 Si; Si to 2 Nb and 2 Si"}}, "at_the_top": {"bonds_to_the_slab_Å": {"O5–Si(s)": [1.92], "O5–Nb(s)": [2.48], "Si6–Nb(s)": [2.56, 2.7], "Si6–Si(s)": [2.57, 2.59]}, "own_bonds_Å": {"C1–H2": 1.1, "C1–H3": 1.1, "C1–H4": 1.1, "C1–O5": 1.46, "O5–Si6": 2.05, "Si6–I7": 2.5}, "bader_charge_e": -0.72, "bader_charges_e": {"C1": 0.41, "H2": 0.04, "H3": 0.04, "H4": 0.04, "O5": -1.34, "Si6": 0.54, "I7": -0.44}, "work_function_eV": {"clean": 4.98, "with_it": 4.69}, "d_band_centre_of_the_bonded_atoms_when_clean_eV": 0.6, "largest_move_of_a_slab_atom_Å": 0.15, "wavenumbers_cm-1": "20i 27 55 91 106 150 165 223 237 283 334 405 908 1115 1129 1392 1415 1423 2933 3020 3041", "structure_Å": "C1 0.00 0.00 2.17; H2 -0.81 0.03 2.91; H3 0.86 0.58 2.52; H4 0.31 -1.03 1.96; O5 -0.48 0.60 0.93; Si6 -0.75 2.58 0.48; I7 -1.12 3.35 2.83; Nb(s) 0.74 1.06 -1.18; Si(s) -1.76 -0.06 -0.33; Nb(s) -2.31 2.22 -1.54; Si(s) -1.42 4.77 -0.69; Si(s) 1.50 3.52 -0.38"}}, "doubts": ["Some of these results are doubtful; see the notes after them."], "notes_on_the_results": {"doubts": ["SiIOCH3* moves an atom of the slab by 1.08 Å, so it doesn't simply lie on the face as that was cut.", "SiI* has a pose 0.26 eV lower in rev-vdW-DF2 that counts as broken, though its Si–I distance is only 3.29 Å, so its energy depends on where a bond is taken to end."]}, "run_times": ["a search for a fragment's poses with the learned potential PET-MAD (94 atoms): 604 s on 16 vCPUs (AMD EPYC).", "a search for a step's saddles with the learned potential PET-MAD (94 atoms): 626 s on 16 vCPUs (Intel Xeon).", "rev-vdW-DF2 search for a saddle and its ends in our DFT code, with the learned potential PET-MAD choosing the steps, 2 runs (94 atoms): 350 to 687 s each on 16 vCPUs (AMD EPYC).", "rev-vdW-DF2 relaxation of a slab in our DFT code (87 atoms): 33 s on 16 vCPUs (AMD EPYC).", "rev-vdW-DF2 single point on a slab in our DFT code, with a search for lower electronic states, 3 runs (87 to 94 atoms): 16 to 252 s each on 16 vCPUs (AMD EPYC).", "r²SCAN+rVV10 single point on a slab in our DFT code, with a search for lower electronic states, 2 runs (87 to 94 atoms): 89 to 156 s each on 16 vCPUs (AMD EPYC).", "optB88-vdW single point on a slab in our DFT code, with a search for lower electronic states, 2 runs (87 to 94 atoms): 48 to 68 s each on 16 vCPUs (AMD EPYC).", "RPBE single point on a slab in our DFT code, with a search for lower electronic states, 2 runs (87 to 94 atoms): 24 to 57 s each on 16 vCPUs (AMD EPYC, Intel Xeon).", "searches for saddles and their ends with a learned potential, and not DFT (94 atoms): 23 s on one shared H100.", "rev-vdW-DF2 force constants of an adsorbate by finite differences in our DFT code, 2 runs (94 atoms): 263 to 586 s each on 16 vCPUs (AMD EPYC, Intel Xeon)."]}